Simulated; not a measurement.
{"formula": "K3In2Bi2", "space_group": "Immm", "property": "Bader charges", "method": {"name": "r²SCAN+rVV10, with Bader's analysis of the density", "program": "our DFT code", "known_error": "In our tests on over 100 crystals, our DFT code's and VASP's mean charges of an element differed by 0.01 e in the median, and by about 0.3 e at most, in perchlorates, where our DFT code's match a calculation with all the electrons."}, "notes": ["A Bader charge is not an oxidation state: in a salt it's usually smaller, and in an alloy it also counts how the atoms share the space.", "Our own script averages the atoms' charges, and gives any maximum of the density on a bond between two like atoms of a non-metal or metalloid to those atoms.", "Electrons between the atoms, as in an electride, count as an atom's unless the density has a maximum there.", "The values leave out spin–orbit coupling."], "values": {"mean_charges_e": {"K": 0.75, "In": -0.13, "Bi": -1.0}, "mean_basin_volumes_Å3": {"K": 25.1, "In": 38.2, "Bi": 60.5}}, "structure": {"cell": {"a": 4.669, "b": 5.462, "c": 21.366}, "sites": [["K", "2a", 0, 0, 0], ["K", "4j", 0.5, 0, 0.1846], ["In", "4i", 0, 0, 0.436], ["Bi", "4j", 0.5, 0, 0.3566]], "relaxed_in": "r²SCAN+rVV10", "starting_structure": "a calculated one from the Alexandria database"}, "ground_state": {"method": "r²SCAN+rVV10", "program": "our DFT code", "energy_above_hull_meV_per_atom": 32, "magnetic_order": "none"}, "run_times": {"this_property": ["Our DFT code, r²SCAN+rVV10 single point with Bader charges (7 atoms, 392 k-points): 20 s on 16 vCPUs (Intel Xeon)."]}}